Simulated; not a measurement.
{"formula": "MgHg2S3", "space_group": "Cmc2_1", "property": "point defect", "of": {"defect": "Hg on S's site", "site_is_one_of": [["S", "4a", 0, 0.1514, 0.3625], ["S", "8b", 0.1608, 0.3306, 0.8799]]}, "method": {"name": "HSE06 supercell at one k-point, with the atoms held where r²SCAN+rVV10 left them after a search in PBEsol, and corrected for its size", "program": "VASP 6.6.1, with our DFT code for the band gap and the permittivities, and pydefect 0.10.1 for the correction"}, "notes": ["Charges from +2 to −4 were calculated, in a supercell of 48 atoms whose images lie 9.8 Å apart. There, at one mean-value k-point, away from Γ, VASP relaxed 22 defect structures with PBEsol, and then, with r²SCAN+rVV10, the best at each charge that the defect held. A relaxation stops, often at its first step in the second functional, once it is predicted to gain under 4 meV more in the first or 8 meV in the second, and that gain is counted. One that runs out of steps may have up to 50 meV left. The size correction (after Kumagai and Oba) uses a static permittivity of 12.3 to 14.3 by axis.", "Only the nearest neighbours are listed, so longer bonds may be left out.", "A shallow level's depth isn't the hybrid's own, since the model takes its mass and permittivity from the study in r²SCAN.", "The remaining notes are on the crystal's structure and ground state.", "Without spin–orbit coupling, a narrow gap in r²SCAN+rVV10 of a compound of Sb, Te, Hg or Tl can be too wide as well as too narrow."], "caution": "Some of these results are doubtful; see the notes after them.", "values": {"host_band_gap_eV": 1.75, "stable_charges": [2, 1, 0], "transition_levels": [{"charges": "+2/+1", "above_valence_band_eV": 1.7, "below_conduction_band_eV": 0.05, "kind": "shallow donor"}, {"charges": "+1/0", "above_valence_band_eV": 1.74, "below_conduction_band_eV": 0.01, "kind": "shallow donor"}]}, "structure": {"cell": {"a": 12.297, "b": 7.113, "c": 6.719}, "sites": [["Mg", "4a", 0, 0.1656, 0], ["Hg", "8b", 0.1652, 0.3282, 0.4989], ["S", "4a", 0, 0.1514, 0.3625], ["S", "8b", 0.1608, 0.3306, 0.8799]], "relaxed_in": "r²SCAN+rVV10", "starting_structure": "a calculated one from the Alexandria database"}, "ground_state": {"method": "r²SCAN+rVV10", "program": "our DFT code", "energy_above_hull_meV_per_atom": 53, "magnetic_order": "none"}, "notes_on_the_results": {"notes": ["VASP then ran HSE06 on six of the defect's structures and on the perfect cell, with the atoms held. Those are the states that were stable in r²SCAN or might become so, and the hybrid hasn't tested any other charge. The valence-band top is the perfect cell's highest level, moved by r²SCAN's step from its k-point to the true top, and the gap of 1.8 eV is HSE06's by our DFT code. These values leave out spin–orbit coupling, which narrows the ground state's gap by 0.03 eV.", "As the Fermi level rises through the gap, the defect's charge goes from +2 to +1, then 0. (+2/+1) is shallow: no deeper state of its electron was found, and a hydrogen-like model with a calculated band mass of 0.16 free-electron masses binds it by roughly 0.052 eV. (+1/0) is shallow: no deeper state of its electron was found, and a hydrogen-like model with a calculated band mass of 0.16 free-electron masses binds it by roughly 0.013 eV. No negative state was found to be stable in the gap (though the crossing (+2/−1) lies only 0.16 eV inside the conduction band).", "Counting from the valence-band top, the study from r²SCAN+rVV10's energies, in the same gap, has (+2/0) at 1.53 eV.", "At a charge of +2, it has 1 Mg at 3.03 Å and 3 Hg at 3.05 Å, where S had 1 Mg at 2.44 Å and 3 Hg at 2.55 Å.", "It didn't settle on every site, so a lower one may have been missed."], "on_the_method": {"known_error": "This sort of defect wasn't checked systematically, but donors' levels deeper than 0.1 eV were 0.3 eV from measured ones on average, and anion vacancies' 0.5 eV."}}, "run_times": {"this_property": ["Our DFT code, r²SCAN single point, 2 runs (12 atoms): 12 s (36 k-points) and 14 s (128 k-points) on 4 vCPUs (AMD EPYC).", "Our DFT code, r²SCAN single point with band energies, 2 runs (12 atoms, 36 k-points): 11 s (bands at 4 k-points) and 29 s (bands at 57 k-points) on 4 vCPUs (AMD EPYC).", "Our DFT code, HSE06 single point (12 atoms, 64 k-points): 79 s on 16 vCPUs (AMD EPYC).", "Our DFT code, r²SCAN single point with band energies (12 atoms, 64 k-points, bands at 4 k-points): 18 s on 4 vCPUs (AMD EPYC).", "Our DFT code, r²SCAN DFPT Γ-point phonons, permittivity and Born charges with their ground state (12 atoms, 96 k-points, 288-point k-mesh for the density and further k-points of its own for the field's response): 2.7 min on 16 vCPUs (AMD EPYC).", "pydefect, finite-size charge corrections, 35 runs: 2 to 4 s each on 4 vCPUs, summing to 86 s.", "Its runs, timed or not, include those on the perfect crystal, and the semilocal search for the defect's structures."]}}